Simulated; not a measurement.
{"formula": "MnPdGe", "space_group": "P-62m", "property": "shifts of the vibrations at Γ with pressure", "method": {"name": "harmonic modes at Γ, from force constants by displacements in r²SCAN, in cells with 2% less and more volume, with the shape and atoms relaxed, in the same magnetic order", "program": "The DFT code, with our own scripts for the modes and their slopes", "known_error": "In our only test on a metal, Sb, the slope was nearly twice the measured one, while in 14 insulators without moments, half of 62 measured slopes, all under 10 cm⁻¹ per GPa, were met within 0.4."}, "notes": ["A Grüneisen parameter is −d ln ν/d ln V, and a slope is that times the frequency over the bulk modulus, both at zero pressure and 0 K.", "In our tests, two codes' Grüneisen parameters differed by up to 0.15 for lines above 170 cm⁻¹, and mostly by up to 0.4 for those from 90 to 150, and none under 90 was compared. For a line near 90 cm⁻¹ that pressure softens fast, they were −5.9 and −4.4.", "In our tests on 20 non-magnetic metals in r²SCAN, 1.5 times the k-points along each axis changed the highest line's Grüneisen parameter by 3% or less in 18, and by 10 and 14% in the other two.", "The k-points can move a metal's low modes far: in our tests a denser mesh raised one by half in one metal, and made a large imaginary one real in another.", "The remaining notes are on the crystal's structure and ground state.", "r²SCAN can give a metal moments that are too large, or that the real one lacks, and can choose the wrong order.", "r²SCAN's large moments on Mn made several metals' volumes over 5% too large in our tests."], "caution": "Some of these results are doubtful; see the notes after them.", "structure": {"cell": {"a": 6.617, "c": 3.653}, "sites": [["Mn", "3f", 0.4112, 0, 0], ["Pd", "3g", 0.7396, 0, 0.5], ["Ge", "1a", 0, 0, 0], ["Ge", "2d", "1/3", "2/3", 0.5]], "relaxed_in": "r²SCAN", "starting_structure": "a measured one from the Crystallography Open Database"}, "values": {"highest_mode_slope_cm-1_per_GPa": 3.5, "highest_mode_gruneisen_parameter": 1.65, "least_gruneisen_parameter_of_modes_from_50_cm-1": null, "modes": [{"frequency_cm-1": 66, "symmetry": "E′", "allowed_in": "Raman and infrared", "gruneisen_parameter": null, "slope_cm-1_per_GPa": null, "kinetic_energy_and_motion": "Pd 64%, Ge 35%"}, {"frequency_cm-1": 92, "symmetry": "A2″", "allowed_in": "infrared", "gruneisen_parameter": 1.9, "slope_cm-1_per_GPa": 1.5, "kinetic_energy_and_motion": "Ge 48%, Pd 35%, Mn 18%"}, {"frequency_cm-1": 95, "symmetry": "E″", "allowed_in": "Raman", "gruneisen_parameter": 3.8, "slope_cm-1_per_GPa": 3.1, "kinetic_energy_and_motion": "Pd 99%"}, {"frequency_cm-1": 114, "symmetry": "E′", "allowed_in": "Raman and infrared", "gruneisen_parameter": 2.5, "slope_cm-1_per_GPa": 2.5, "kinetic_energy_and_motion": "Mn 80%, Ge 16%"}, {"frequency_cm-1": 122, "symmetry": "A2′", "allowed_in": "neither Raman nor infrared", "gruneisen_parameter": 1.9, "slope_cm-1_per_GPa": 2.1, "kinetic_energy_and_motion": "Pd 85%"}, {"frequency_cm-1": 123, "symmetry": "A1″", "allowed_in": "neither Raman nor infrared", "gruneisen_parameter": 1.1, "slope_cm-1_per_GPa": 1.2, "kinetic_energy_and_motion": "Ge 100%"}, {"frequency_cm-1": 129, "symmetry": "A1′", "allowed_in": "Raman", "gruneisen_parameter": 2.1, "slope_cm-1_per_GPa": 2.4, "kinetic_energy_and_motion": "Mn 69%, Pd 31%"}, {"frequency_cm-1": 150, "symmetry": "E′", "allowed_in": "Raman and infrared", "gruneisen_parameter": 2.9, "slope_cm-1_per_GPa": 3.8, "kinetic_energy_and_motion": "Mn 62%, Pd 27%"}, {"frequency_cm-1": 151, "symmetry": "E″", "allowed_in": "Raman", "gruneisen_parameter": 2.5, "slope_cm-1_per_GPa": 3.4, "kinetic_energy_and_motion": "Mn 99%"}, {"frequency_cm-1": 159, "symmetry": "A2′", "allowed_in": "neither Raman nor infrared", "gruneisen_parameter": 2.3, "slope_cm-1_per_GPa": 3.2, "kinetic_energy_and_motion": "Mn 85%"}, {"frequency_cm-1": 190, "symmetry": "A1′", "allowed_in": "Raman", "gruneisen_parameter": 2.02, "slope_cm-1_per_GPa": 3.3, "kinetic_energy_and_motion": "Pd 69%, Mn 31%"}, {"frequency_cm-1": 192, "symmetry": "A2″", "allowed_in": "infrared", "gruneisen_parameter": 1.59, "slope_cm-1_per_GPa": 2.7, "kinetic_energy_and_motion": "Mn 59%, Ge 40%"}, {"frequency_cm-1": 204, "symmetry": "E′", "allowed_in": "Raman and infrared", "gruneisen_parameter": 2.34, "slope_cm-1_per_GPa": 4.2, "kinetic_energy_and_motion": "Ge 68%, Mn 23%; stretches Pd–Ge"}, {"frequency_cm-1": 230, "symmetry": "E′", "allowed_in": "Raman and infrared", "gruneisen_parameter": 1.77, "slope_cm-1_per_GPa": 3.6, "kinetic_energy_and_motion": "Ge 71%, Pd 24%; stretches Pd–Ge"}, {"frequency_cm-1": 234, "symmetry": "E′", "allowed_in": "Raman and infrared", "gruneisen_parameter": 1.83, "slope_cm-1_per_GPa": 3.7, "kinetic_energy_and_motion": "Ge 69%, Pd 25%; stretches Pd–Ge"}, {"frequency_cm-1": 241, "symmetry": "A2″", "allowed_in": "infrared", "gruneisen_parameter": 1.65, "slope_cm-1_per_GPa": 3.5, "kinetic_energy_and_motion": "Ge 81%, Pd 19%; stretches Pd–Ge"}], "bulk_modulus_GPa": 115, "percent_change_of_axes_for_1_percent_of_volume": {"a": 0.18, "c": 0.65}}, "ground_state": {"method": "r²SCAN", "program": "dft", "energy_above_hull_meV_per_atom": 0, "magnetic_order": "ferromagnetic"}, "notes_on_the_results": {"notes": ["The line at 66 cm⁻¹ moves too unevenly on the two sides to have a single slope. Squeezing and stretching give Grüneisen parameters of −1.69 and −3.99. Any other figure for such a line is the mean of the two sides', and counts as no value.", "If it's really a metal, free electrons largely hide the infrared lines.", "A separate calculation of its harmonic spectrum, by frozen waves, found no imaginary mode at its own wavevectors."]}, "run_times": {"this_property": ["r²SCAN relaxation in a fixed cell, 7 runs (9 atoms, 896 k-points, spin-polarised): from 21 s (1 step) to 37 s (3 steps) on 16 vCPUs, summing to 3.4 min.", "r²SCAN finite-difference Γ-point phonons with their ground state, 3 runs (9 atoms, 896 k-points, spin-polarised): 11 to 12 min each on 16 vCPUs (AMD EPYC), summing to 34 min.", "Together these used 10 vCPU-hours."]}}